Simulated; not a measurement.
{"formula": "BaCu(CO3)2", "space_group": "P-1", "property": "Bader charges", "method": {"name": "r²SCAN+U (U = 3 eV on Cu), with Bader's analysis of the density", "program": "our DFT code", "known_error": "In our tests on over 100 crystals, our DFT code's and VASP's mean charges of an element differed by 0.01 e in the median, and by about 0.3 e at most, in perchlorates, where our DFT code's match a calculation with all the electrons."}, "notes": ["A Bader charge is not an oxidation state: in a salt it's usually smaller, and in an alloy it also counts how the atoms share the space.", "Our own script averages the atoms' charges, and gives any maximum of the density on a bond between two like atoms of a non-metal or metalloid to those atoms.", "The remaining notes are on the crystal's structure and ground state.", "In our tests on ten oxides and oxychlorides of divalent Cu, the gap in r²SCAN with a U missed measured ones by 0.4 eV on average, and was from 1.0 too narrow to 0.4 too wide.", "r²SCAN+U can choose the wrong magnetic order, or give one to a crystal that really has none.", "With a U, an order of the d orbitals can distort a crystal far more than it really does."], "structure": {"cell": {"a": 4.726, "b": 5.168, "c": 6.311, "alpha": 71.04, "beta": 69.44, "gamma": 66.12}, "sites": [["Ba", "1a", 0, 0, 0], ["Cu", "1h", 0.5, 0.5, 0.5], ["C", "2i", 0.1793, 0.3177, 0.2784], ["O", "2i", 0.1101, 0.608, 0.7439], ["O", "2i", 0.2548, 0.5183, 0.3034], ["O", "2i", 0.3744, 0.0687, 0.2575]], "relaxed_in": "r²SCAN+U (U = 3 eV on Cu)", "starting_structure": "a calculated one from the Alexandria database"}, "values": {"mean_charges_e": {"Ba": 1.7, "Cu": 1.31, "C": 2.35, "O": -1.29}, "mean_basin_volumes_Å3": {"Ba": 24.2, "Cu": 10.6, "C": 3.3, "O": 14.6}}, "ground_state": {"method": "r²SCAN+U", "program": "our DFT code", "energy_above_hull_meV_per_atom": 23, "magnetic_order": "antiferromagnetic"}, "notes_on_the_results": {"notes": ["The remaining notes are on the crystal's structure and ground state.", "The crystal's relaxation began in space group R-3 with 10 atoms in the primitive cell, and didn't keep that symmetry."]}, "run_times": {"this_property": ["Our DFT code, r²SCAN+U single point with Bader charges (20 atoms, 168 k-points, spin-polarised): 40 s on 16 vCPUs (AMD EPYC)."]}}